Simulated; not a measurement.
{"formula": "Na6CoSe4", "space_group": "P6_3mc", "property": "phonon spectrum", "method": {"name": "harmonic phonons by finite displacements in r²SCAN", "program": "The DFT code for the forces and phonopy 4.13 for the interpolation, with our own scripts for the force constants and sums", "known_error": "In our tests of r²SCAN on magnetic insulators, mostly with a U, the highest optical frequency at Γ, without any longitudinal shift, was typically 1% from the measured one and at worst 35% (17 crystals), and the entropy, which lacks the spins' part, up to 22% too low (4)."}, "notes": ["The force constants are from frozen waves at 4 distinct wavevectors, on a superlattice that is at least 14 Å across.", "The LO–TO splitting is from Born charges and ε∞ found by perturbation theory with PBEsol+U, on the crystal as relaxed in PBEsol+U, with a U of 3.32 eV on Co, so the longitudinal modes and the highest frequency are less sure than the rest.", "The optical frequencies at Γ are without the shift of the longitudinal modes.", "The sums over the modes are given whether or not the crystal survives to each temperature, and leave out anharmonicity, thermal expansion and the spins' part.", "An instability between the calculated wavevectors could be missed, as could a weak one to a uniform strain.", "The Debye temperature is that of a Debye spectrum with the same mean frequency, and can lie far from the usual one, which rests on the sound waves.", "The dispersion's lines are in the reciprocal axes of the conventional cell, and run from Γ up to the wave that doubles the primitive cell. A point with * is interpolated, which is least sure for the lowest branches, and can make a real mode imaginary. At ζ = 0 the longitudinal modes have their shift for that direction.", "The remaining notes are on the crystal's structure and ground state.", "r²SCAN can choose the wrong magnetic order, or give one to a crystal that really has none."], "caution": "The crystal's structure or ground state is in some doubt; see the notes after the results.", "values": {"has_imaginary_modes": false, "highest_frequency_cm-1": 245, "optical_frequencies_at_gamma_cm-1": [55, 55, 66, 71, 71, 71, 75, 75, 84, 84, 88, 93, 93, 108, 109, 109, 113, 115, 115, 116, 116, 120, 121, 121, 125, 128, 128, 128, 129, 132, 132, 134, 146, 146, 147, 147, 149, 151, 151, 157, 157, 157, 166, 167, 168, 168, 177, 177, 186, 186, 207, 209, 209, 209, 215, 217, 219, 219, 221, 221, 229, 233, 233], "highest_longitudinal_frequency_at_gamma_cm-1": 245, "frequencies_at_zone_boundary_cm-1": {"M": [34, 34, 42, 48, 70, 71, 73, 74, 75, 78, 85, 86, 88, 89, 94, 97, 98, 99, 107, 108, 109, 112, 114, 114, 115, 118, 119, 126, 128, 130, 130, 130, 134, 136, 137, 144, 145, 146, 151, 152, 152, 155, 156, 158, 160, 164, 164, 171, 172, 178, 178, 179, 190, 198, 209, 213, 213, 218, 219, 220, 220, 221, 225, 231, 240, 241], "A": [39, 39, 39, 39, 61, 61, 61, 61, 65, 65, 78, 78, 82, 82, 82, 82, 96, 96, 109, 109, 109, 109, 123, 123, 123, 123, 124, 124, 127, 127, 138, 138, 141, 141, 141, 141, 143, 143, 143, 143, 158, 158, 158, 158, 169, 169, 169, 169, 172, 172, 184, 184, 204, 204, 212, 212, 218, 218, 218, 218, 225, 225, 225, 225, 232, 232], "L": [46, 46, 51, 51, 53, 53, 56, 56, 70, 70, 81, 81, 89, 89, 96, 96, 99, 99, 106, 106, 110, 110, 120, 120, 121, 121, 125, 125, 128, 128, 128, 128, 136, 136, 144, 144, 145, 145, 149, 149, 156, 156, 159, 159, 166, 166, 167, 167, 174, 174, 177, 177, 188, 188, 211, 211, 219, 219, 221, 221, 225, 225, 231, 231, 236, 236]}, "dispersion_cm-1": {"(ζ, 0, 0)": {"ζ = 0": [0, 0, 0, 55, 55, 66, 71, 71, 71, 75, 75, 84, 84, 88, 93, 93, 108, 109, 109, 113, 115, 115, 116, 116, 120, 121, 121, 125, 128, 128, 128, 129, 132, 134, 144, 146, 146, 147, 149, 149, 151, 151, 157, 157, 161, 166, 167, 168, 177, 177, 183, 186, 186, 207, 209, 209, 209, 215, 217, 219, 219, 221, 229, 232, 233, 245], "ζ = 1/4*": [20, 20, 40, 51, 58, 67, 68, 74, 74, 75, 79, 85, 88, 90, 94, 95, 106, 107, 107, 109, 111, 112, 115, 115, 117, 119, 121, 122, 129, 129, 131, 133, 133, 136, 140, 142, 145, 147, 148, 151, 152, 154, 156, 158, 161, 165, 167, 169, 175, 176, 182, 182, 186, 202, 209, 211, 214, 215, 216, 220, 220, 223, 228, 230, 236, 244], "ζ = 1/2": [34, 34, 42, 48, 70, 71, 73, 74, 75, 78, 85, 86, 88, 89, 94, 97, 98, 99, 107, 108, 109, 112, 114, 114, 115, 118, 119, 126, 128, 130, 130, 130, 134, 136, 137, 144, 145, 146, 151, 152, 152, 155, 156, 158, 160, 164, 164, 171, 172, 178, 178, 179, 190, 198, 209, 213, 213, 218, 219, 220, 220, 221, 225, 231, 240, 241]}, "(ζ, ζ, 0)": {"ζ = 0": [0, 0, 0, 55, 55, 66, 71, 71, 71, 75, 75, 84, 84, 88, 93, 93, 108, 109, 109, 113, 115, 115, 116, 116, 120, 121, 121, 125, 128, 128, 128, 129, 132, 134, 144, 146, 146, 147, 149, 149, 151, 151, 157, 157, 161, 166, 167, 168, 177, 177, 183, 186, 186, 207, 209, 209, 209, 215, 217, 219, 219, 221, 229, 232, 233, 245], "ζ = 1/3*": [39, 39, 49, 55, 55, 62, 71, 76, 76, 82, 82, 89, 94, 95, 95, 96, 96, 102, 102, 106, 106, 112, 112, 113, 117, 118, 118, 125, 129, 129, 130, 131, 131, 135, 141, 141, 150, 150, 151, 152, 152, 152, 157, 159, 159, 164, 168, 168, 171, 176, 176, 180, 193, 193, 211, 213, 215, 215, 218, 220, 220, 223, 223, 236, 236, 241], "ζ = 1/2": [34, 34, 42, 48, 70, 71, 73, 74, 75, 78, 85, 86, 88, 89, 94, 97, 98, 99, 107, 108, 109, 112, 114, 114, 115, 118, 119, 126, 128, 130, 130, 130, 134, 136, 137, 144, 145, 146, 151, 152, 152, 155, 156, 158, 160, 164, 164, 171, 172, 178, 178, 179, 190, 198, 209, 213, 213, 218, 219, 220, 220, 221, 225, 231, 240, 241]}, "(0, 0, ζ)": {"ζ = 0": [0, 0, 0, 55, 55, 66, 71, 71, 71, 75, 75, 84, 84, 88, 93, 93, 108, 109, 109, 114, 115, 115, 116, 116, 120, 121, 121, 125, 128, 128, 128, 129, 132, 132, 144, 146, 146, 147, 147, 151, 151, 151, 157, 157, 157, 167, 168, 168, 177, 177, 183, 186, 195, 207, 209, 209, 209, 215, 219, 219, 221, 221, 229, 233, 233, 234], "ζ = 1/4*": [22, 22, 41, 56, 56, 64, 64, 66, 66, 68, 70, 77, 77, 85, 91, 91, 103, 106, 107, 107, 113, 113, 119, 119, 121, 124, 124, 125, 127, 127, 134, 134, 136, 136, 140, 145, 145, 146, 146, 149, 154, 154, 159, 159, 165, 168, 168, 169, 174, 174, 184, 185, 196, 210, 210, 214, 214, 214, 220, 220, 220, 220, 229, 231, 231, 234], "ζ = 1/2": [39, 39, 39, 39, 61, 61, 61, 61, 65, 65, 78, 78, 82, 82, 82, 82, 96, 96, 109, 109, 109, 109, 123, 123, 123, 123, 124, 124, 127, 127, 138, 138, 141, 141, 141, 141, 143, 143, 143, 143, 158, 158, 158, 158, 169, 169, 169, 169, 172, 172, 184, 184, 204, 204, 212, 212, 218, 218, 218, 218, 225, 225, 225, 225, 232, 232]}}, "density_of_states": {"bin_width_cm-1": 20, "percent_of_modes": [0, 2, 6, 8, 9, 13, 14, 15, 11, 4, 8, 10, 1]}, "mean_frequency_cm-1": 139, "mean_frequency_by_element_cm-1": {"Na": 149, "Co": 168, "Se": 116}, "debye_temperature_of_the_mean_frequency_K": 267, "widest_gap_cm-1": 0, "zero_point_energy_meV_per_atom": 25.8, "vibrational_free_energy_meV_per_atom": {"50 K": 25, "100 K": 20, "200 K": -3, "298 K": -37, "600 K": -184, "1000 K": -440}, "vibrational_entropy_J_per_K_mol_atoms": {"50 K": 4.7, "100 K": 14.2, "200 K": 28.5, "298 K": 37.8, "600 K": 54.9, "1000 K": 67.5}, "isochoric_heat_capacity_J_per_K_mol_atoms": {"50 K": 9.1, "100 K": 17.8, "200 K": 22.7, "298 K": 23.9, "600 K": 24.7, "1000 K": 24.8}, "isochoric_specific_heat_at_298_K_J_per_g_K": 0.513, "mean_on_site_force_constant_N_per_m": {"Na": 33, "Co": 114, "Se": 77}, "rms_displacement_along_one_axis_at_298_K_Å": {"Na": 0.158, "Co": 0.115, "Se": 0.126}, "rms_displacement_along_one_axis_at_0_K_Å": {"Na": 0.075, "Co": 0.048, "Se": 0.049}, "rms_displacement_by_axis_at_298_K_Å": {"Na": {"c": 0.165, "perpendicular to c": 0.155}, "Co": {"c": 0.121, "perpendicular to c": 0.113}, "Se": {"c": 0.132, "perpendicular to c": 0.124}}}, "structure": {"cell": {"a": 9.256, "c": 7.134}, "sites": [["Na", "6c", 0.1482, 0.8518, 0], ["Na", "6c", 0.471, 0.529, 0.3265], ["Co", "2b", "1/3", "2/3", 0.71], ["Se", "2b", "1/3", "2/3", 0.0527], ["Se", "6c", 0.1884, 0.8116, 0.6021]], "relaxed_in": "r²SCAN", "starting_structure": "a calculated one from the Materials Project"}, "ground_state": {"method": "r²SCAN", "program": "dft", "energy_above_hull_meV_per_atom": 0, "magnetic_order": "antiferromagnetic"}, "notes_on_the_results": {"notes": ["The zone's boundary is listed only where a wave doubles the cell. The softest mode there has 62% of its kinetic energy on Se, 22% on Na and 15% on Co, and moves the atoms mostly perpendicular to c.", "The spectrum has no gap wider than 6 cm⁻¹.", "The forces are those of its calculated antiferromagnetic order at 0 K.", "The remaining notes are on the crystal's structure and ground state.", "Without a U, the gap in r²SCAN of a compound with moments on an open d shell can be several times too narrow."]}, "run_times": {"this_property": ["r²SCAN single point, 63 runs (spin-polarised): from 41 s (22 atoms, 72 k-points) to 2.6 min (44 atoms, 36 k-points) on 16 vCPUs, summing to 2.0 h.", "PBEsol+U single point, 4 runs (22 atoms, spin-polarised): from 13 s (12 k-points, light settings) to 37 s (36 k-points) on 4 vCPUs (AMD EPYC), summing to 1.7 min.", "PBEsol+U single point (22 atoms, 96 k-points, spin-polarised): 19 s on 16 vCPUs (AMD EPYC).", "PBEsol+U search for the lowest filling of the orbitals, 2 runs (22 atoms, 2×2×2 k-mesh, spin-polarised, light settings): 22 to 44 s each on 4 vCPUs (AMD EPYC).", "PBEsol+U relaxation (22 atoms, 36 k-points, spin-polarised, 4 steps): 23 s on 16 vCPUs (AMD EPYC).", "PBEsol+U single point with band energies, 2 runs (22 atoms, 96 k-points, spin-polarised): 33 s (bands at 27 k-points) and 35 s (bands at 50 k-points) on 16 vCPUs (AMD EPYC).", "PBEsol+U DFPT permittivity and Born charges with their ground state (22 atoms, 36 k-points, further k-points of its own for the field's response, spin-polarised): 3.6 min on 16 vCPUs (AMD EPYC).", "phonopy, phonon spectrum and thermal properties from given force constants (22 atoms): 3 s on 4 vCPUs (AMD EPYC).", "phonopy, phonon density of states from given force constants (22 atoms): 2 s on 4 vCPUs (AMD EPYC).", "phonopy, phonon dispersion from given force constants (22 atoms): 2 s on 4 vCPUs (AMD EPYC).", "Together these used 34 vCPU-hours."]}}